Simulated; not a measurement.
{"formula": "C24H18N4O6PdS2", "space_group": "P-1", "property": "effective masses", "method": {"name": "r²SCAN+rVV10 without spin–orbit coupling or phonons, as the bare bands' conductivity masses, averaged over each edge's carriers at 300 K", "program": "The DFT code and BoltzTraP2 26.3.1"}, "notes": ["A carrier's mass is the harmonic mean over directions.", "The distance to the next band is the least at one k-point, among the states within 0.1 eV of the edge.", "Values are capped at 50 mₑ. A heavier mass is only rough, and the interpolation's noise can make it far too light.", "Coordinates of k are in the reciprocal axes of the conventional cell.", "The remaining notes are on the crystal's structure and ground state.", "In a crystal of molecules, the gap in r²SCAN+rVV10 was typically 35 to 45% narrower than by G₀W₀ in our tests."], "values": {"electron_mass_mₑ": 8.4, "electron_masses_by_direction_mₑ": {"at 4° from a": 3.6, "at 25° from b": 17, "at 21° from the normal to the ab plane": "over 50"}, "electron_density_of_states_mass_mₑ": 9.9, "effective_density_of_conduction_states_at_300_K_per_cm3": 7.8e+20, "conduction_bottom_at": "zone-boundary point k = (0.5, 0, 0)", "distance_to_the_next_conduction_band_eV": 0.01, "hole_mass_mₑ": 11, "hole_masses_by_direction_mₑ": {"along [10−1]": 3.8, "at 11° from [101]": "over 50", "normal to the ac plane": "over 50"}, "hole_density_of_states_mass_mₑ": 11, "effective_density_of_valence_states_at_300_K_per_cm3": 9.8e+20, "valence_top_at": "near k = (0.41, 0.24, −0.11)", "distance_to_the_next_valence_band_eV": 0.19}, "structure": {"cell": {"a": 8.027, "b": 8.139, "c": 9.792, "alpha": 89.77, "beta": 74.79, "gamma": 73.15}, "sites": [["N", "2i", 0.1297, 0.7888, 0.0806], ["N", "2i", 0.2102, 0.9469, 0.823], ["H", "2i", 0.0737, 0.3221, 0.9093], ["H", "2i", 0.0713, 0.1932, 0.5406], ["H", "2i", 0.0857, 0.4067, 0.1818], ["H", "2i", 0.1873, 0.3859, 0.6618], ["H", "2i", 0.271, 0.0039, 0.3286], ["H", "2i", 0.3447, 0.8842, 0.0747], ["H", "2i", 0.3873, 0.3808, 0.2223], ["H", "2i", 0.4977, 0.6088, 0.4266], ["H", "2i", 0.482, 0.3732, 0.8328], ["Pd", "1a", 0, 0, 0], ["C", "2i", 0.0578, 0.6587, 0.1092], ["C", "2i", 0.1475, 0.5095, 0.1601], ["C", "2i", 0.2095, 0.1958, 0.5005], ["C", "2i", 0.2744, 0.3035, 0.5689], ["C", "2i", 0.2916, 0.7765, 0.1011], ["C", "2i", 0.3144, 0.4962, 0.1828], ["C", "2i", 0.3212, 0.089, 0.3804], ["C", "2i", 0.3627, 0.9981, 0.8014], ["C", "2i", 0.3873, 0.6318, 0.1532], ["C", "2i", 0.442, 0.7932, 0.6029], ["C", "2i", 0.4518, 0.3091, 0.5188], ["C", "2i", 0.497, 0.0962, 0.3285], ["O", "2i", 0.0885, 0.8598, 0.6287], ["O", "2i", 0.2301, 0.6363, 0.7667], ["O", "2i", 0.3802, 0.1056, 0.8795], ["S", "2i", 0.224, 0.7986, 0.7037]], "relaxed_in": "r²SCAN+rVV10", "starting_structure": "a measured one from the Crystallography Open Database"}, "ground_state": {"method": "r²SCAN+rVV10", "program": "dft", "energy_above_hull_meV_per_atom": 277, "magnetic_order": "none"}, "notes_on_the_results": {"notes": ["Electrons, whose edge lies at the zone-boundary point k = (0.5, 0, 0): 3.60 mₑ at 4° from a, 17.1 at 25° from b and 53 at 21° from the normal to the ab plane, with a harmonic mean of 8.45. Their density-of-states mass, with all bands and valleys, is 9.92 mₑ. At the edge's own wavevector, the next band lies 0.16 eV higher. Among the states within 0.1 eV of the edge, that vertical distance falls to about 0.01 eV.", "The valence band comes within 0.02 eV of its top at the zone-boundary point k = (0.5, 0, 0) too.", "Holes, whose edge lies at a point near k = (0.41, 0.24, −0.11): 3.81 mₑ along [10−1], 100 at 11° from [101] and 300 normal to the ac plane, with a harmonic mean of 10.9. Their band comes within 0.02 eV of that edge at the zone-boundary point k = (0.5, 0, 0), where the gap counts as direct. Their density-of-states mass, with all bands and valleys, is 11.5 mₑ. At the edge's own wavevector, the next band lies 0.32 eV lower. Among the states within 0.1 eV of the edge, that vertical distance falls to about 0.19 eV."], "on_the_method": {"known_error": "We have no test on crystals of molecules or on bands as narrow as its electrons' and holes', whose masses depend strongly on the functional, and whose real carriers often hop as small polarons."}}, "run_times": {"this_property": ["r²SCAN+rVV10 single point with band energies, 6 runs (55 atoms, 18 k-points): from 11 s (bands at 1 k-point) to 56 s (bands at 320 k-points) on 16 vCPUs, summing to 3.2 min.", "BoltzTraP2, band interpolation and Boltzmann transport (55 atoms, 6 bands, 377 irreducible k-points): 5 s on 4 vCPUs (Intel Xeon).", "Together these used 51 vCPU-minutes."]}}